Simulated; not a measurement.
{"formula": "TiCo3", "space_group": "Pm-3m", "property": "surface energy and work function", "of": {"face": "(1 1 1)", "termination": "TiCo3, with TiCo3 at 2.07 Å beneath it as cut"}, "method": {"name": "r²SCAN on a slab", "program": "dft", "known_error": "In our r²SCAN tests on four faces of Fe and Ni, work functions were 0.25 to 1.0 eV too low, and Fe's mean surface energy matched measurement; other magnets' are untested."}, "notes": ["The slab was started in the crystal's magnetic order, and no other was tried at the face.", "The surface stress is rough: in our test on one face of a metal, it went from 0.8 to 1.9 N/m with the mesh and the thickness.", "The moments are sizes, for each element's outermost atoms, however deep those lie. Each is within a sphere whose radius is about 0.4 of its atom's shortest bond, so a change in that bond at the face changes the value by that alone.", "The cut breaks 26.9 Co–Co (2.54 Å) and 26.9 Ti–Co (2.54 Å) bonds per nm², for the two new faces together.", "The slab is bare and stoichiometric. A learned potential (PET-OMat) chose its cut and starting positions, from which r²SCAN relaxed it. A reconstruction may have been missed, and no other thickness was tried.", "The remaining notes are on the crystal's structure and ground state.", "r²SCAN puts the magnetic metals Cr, Fe and Co too low in energy beside many of their compounds, so one that has been made can seem unstable, most of all where that element is among its competing phases.", "r²SCAN can give a metal moments that are too large, or that the real one lacks, and can choose the wrong order."], "caution": "The crystal's structure or ground state is in some doubt; see the notes after the results.", "structure": {"cell": {"a": 3.587}, "sites": [["Ti", "1a", 0, 0, 0], ["Co", "3c", 0, 0.5, 0.5]], "relaxed_in": "r²SCAN", "starting_structure": "a measured one from the Crystallography Open Database", "slab": {"atoms": 20, "thickness_A": 10.4, "surface_cell": {"a": 5.07, "b": 5.07, "gamma": 60.0}}}, "values": {"surface_energy_J_per_m2": 2.42, "work_function_eV": 4.93, "tensile_surface_stress_averaged_over_directions_N_per_m": 2.1, "outer_atoms_move_out_from_slab_middle_A": {"Ti": 0.03, "Co": -0.05}, "moment_within_spheres_of_topmost_atoms_μB": {"Ti": 0.84, "Co": 1.58}, "their_moment_within_spheres_in_the_crystal_μB": {"Ti": 0.64, "Co": 1.33}}, "ground_state": {"method": "r²SCAN", "program": "dft", "energy_above_hull_meV_per_atom": 44, "magnetic_order": "ferrimagnetic"}, "notes_on_the_results": {"notes": ["The remaining notes are on the crystal's structure and ground state.", "Learned potentials relaxed some other structures of this formula and put them higher, and DFT didn't calculate them, so one may still be lower."]}, "run_times": {"this_property": ["The learned potential PET-OMat, first guess at the structure, which DFT may not use (4 atoms): 16 s on 4 vCPUs (Intel Xeon).", "The learned potential PET-OMat, screening and relaxations of candidate slabs, 3 runs (at most 96 atoms): from 22 s (1 face) to 78 s (8 faces) on 16 vCPUs (Intel Xeon), summing to 2.1 min.", "r²SCAN relaxation in a fixed cell, 4 runs (spin-polarised, cell with vacuum): from 77 s (12 atoms, 121 k-points, 4 steps) to 22 min (40 atoms, 48 k-points, 6 steps) on 16 vCPUs (AMD EPYC), summing to 32 min.", "r²SCAN single point, 5 runs (spin-polarised): from 49 s (20 atoms, 121 k-points, cell with vacuum) to 12 min (40 atoms, 88 k-points, cell with vacuum) on 16 vCPUs (AMD EPYC), summing to 22 min.", "r²SCAN single point, 3 runs (4 atoms, spin-polarised): from 68 s (4,864 k-points) to 2.7 min (3,872 k-points) on 4 vCPUs (AMD EPYC), summing to 6.1 min.", "Together these used 15 vCPU-hours.", "These runs were for 4 cuts of its faces together."]}}